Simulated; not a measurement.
{"formula": "HfRu3Al2", "space_group": "P4/mmm", "property": "optical response and colour of a metal", "method": {"name": "r²SCAN", "program": "dft", "known_error": "In our tests on 21 metals, its reflectance near 633 nm missed the measured one by 4 percentage points in the median, but by 19 to 28 in copper, TiN and AuAl₂, and in an earlier test by 38 in VN."}, "notes": ["The spectrum is that of independent particles, without local fields or spin–orbit coupling. The free electrons' damping isn't calculated, but taken as 0.1 eV. The transitions between bands are smeared by 0.1 eV, and their lifetimes, which would smooth peaks and dips, are left out.", "A reflectance is a flat surface's at normal incidence, and the colour is that of its mirror reflection in daylight. They and ε are means over polarisations. The film is free-standing and has that mean ε, and the sunlight is AM1.5G. The sphere is far smaller than the wavelength, and a value for a range is a mean over photon energy. The dip is the lowest clear local minimum from 390 to 750 nm, and its place is only rough.", "The lowest plasmon is taken as the first energy at which ε₁ rises through zero with an ε₂ under 2, or under 5 if that zero is sharp. The strongest peak of energy loss can lie far higher. Over 8 eV ε₁ often grazes zero, so the plasmon can be many eV wide, and another zero could have counted. Its energy hasn't been tested against measurement."], "values": {"unscreened_plasma_energy_of_free_electrons_eV": 5.86, "least_unscreened_plasma_energy_over_polarisations_eV": 5.55, "polarisation_of_plasmon_and_onset": "none, as they are those of the mean ε", "lowest_plasmon_eV": 22.24, "interband_onset_eV": null, "reflectance_percent": {"450 nm": 42, "550 nm": 39, "633 nm": 37, "650 nm": 36}, "permittivity_at_633_nm": {"ε1": 7.3, "ε2": 11}, "dip_in_reflectance": {"wavelength_nm": 690, "reflectance_percent": 35}, "interband_ε2": {"0.5 eV": 29, "0.75 eV": 16, "1 eV": 11, "1.25 eV": 7.2, "1.5 eV": 6.3, "2 eV": 11, "3 eV": 18, "5 eV": 11}, "colour_CIELAB": {"L*": 69, "a*": 1, "b*": -4, "C*": 4}, "sunlight_absorbed_by_an_opaque_piece_percent": 46, "daylight_through_a_10_nm_film_percent": 34, "width_of_hyperbolic_range_eV": 0.0, "absorption_of_a_small_sphere_in_water_um2_per_um3": {"400 to 700 nm": 11, "700 to 1350 nm": 11}, "mean_interband_ε2_from_800_to_2500_nm": 12}, "structure": {"cell": {"a": 3.1, "c": 9.066}, "sites": [["Hf", "1a", 0, 0, 0], ["Ru", "1d", 0.5, 0.5, 0.5], ["Ru", "2h", 0.5, 0.5, 0.1797], ["Al", "2g", 0, 0, 0.3419]], "relaxed_in": "r²SCAN", "starting_structure": "a calculated one from the Alexandria database"}, "ground_state": {"method": "r²SCAN", "program": "dft", "energy_above_hull_meV_per_atom": 28, "magnetic_order": "none"}, "notes_on_the_results": {"notes": ["The free electrons' plasma energy is 5.86 eV (6.0 across c and 5.6 along c). The mean ε₁ first rises through zero at 1.54 eV, but with an ε₂ of 7.6 that is too damped to count as a plasmon. The lowest zero that is sharp, or has little loss, is the plasmon at 22.24 eV.", "Up to 8 eV, the mean ε₂ of the transitions between bands has local peaks of 19 at 3.1 eV and 9.7 at 6.6 eV. It is already over 1 at 0.3 eV, the lowest energy that is looked at, so no onset is given. A clear window, in which it stays under 1 just above the plasmon, is looked for only where the plasmon lies under 5 eV.", "At 633 nm, depending on the polarisation, it reflects 41% across c and 31% along c, a contrast of 9 points by the unrounded values.", "Between 0.5 and 5 eV, a small sphere of it in water absorbs with its most prominent peak at 1.37 eV, where its cross-section for each volume is 19 μm² per μm³ and ε is −3.3 + 5.8i for the polarisation that absorbs most. By 5 eV that cross-section has risen further, to 47. The sphere's plasmon needs ε₁ near −3.5 and a small ε₂.", "From 4.24 eV to 5.05 eV, ε₁ is negative for one polarisation and positive for another, and that is the widest of several such stretches. But to count as hyperbolic it has to be larger in size than ε₂ in both, and no such range is 0.05 eV wide. Within that stretch it comes nearest at 4.91 eV, where ε is −0.90 + 10i across c and 1.1 + 13i along c."]}, "run_times": {"this_property": ["r²SCAN single point with independent-particle optics (6 atoms, 726 k-points, 363-point k-mesh for the optics, 89 bands, k·p interpolation between the k-points): 52 s on 4 vCPUs (AMD EPYC)."]}}